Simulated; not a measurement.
{"formula": "Na4TlRh3O8", "space_group": "R-3m", "property": "Bader charges", "method": {"name": "r²SCAN, with Bader's analysis of the density", "program": "our DFT code", "known_error": "In our tests on over 100 crystals, our DFT code's and VASP's mean charges of an element differed by 0.01 e in the median, and by about 0.3 e at most, in perchlorates, where our DFT code's match a calculation with all the electrons."}, "notes": ["A Bader charge is not an oxidation state: in a salt it's usually smaller, and in an alloy it also counts how the atoms share the space.", "Our own script averages the atoms' charges, and gives any maximum of the density on a bond between two like atoms of a non-metal or metalloid to those atoms.", "The values leave out spin–orbit coupling.", "The remaining notes are on the crystal's structure and ground state.", "In our tests on compounds of Rh, Ir, Pd, Pt or Au with oxygen or a halogen, the gap in r²SCAN was typically 30 to 50% narrower than HSE06's, which may itself be too wide."], "values": {"mean_charges_e": {"Na": 0.87, "Tl": 1.45, "Rh": 1.28, "O": -1.1}, "mean_basin_volumes_Å3": {"Na": 7.7, "Tl": 15.4, "Rh": 12.6, "O": 12.3}}, "structure": {"cell": {"a": 6.369, "c": 15.605}, "sites": [["Na", "3a", 0, 0, 0], ["Na", "9e", 0.5, 0, 0], ["Tl", "3b", 0, 0, 0.5], ["Rh", "9d", 0.5, 0, 0.5], ["O", "6c", 0, 0, 0.2318], ["O", "18h", 0.1541, 0.8459, 0.097]], "relaxed_in": "r²SCAN", "starting_structure": "a calculated one from the Alexandria database"}, "ground_state": {"method": "r²SCAN", "program": "our DFT code", "energy_above_hull_meV_per_atom": 25, "magnetic_order": "none"}, "run_times": {"this_property": ["Our DFT code, r²SCAN single point with Bader charges (16 atoms, 6×6×6 k-mesh): 25 s on 4 vCPUs (Intel Xeon)."]}}